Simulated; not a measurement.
{"formula": "InTeS", "space_group": "Cmcm", "property": "Seebeck coefficient against doping and temperature", "of": {"carriers": "electrons"}, "method": {"name": "Boltzmann equation at a constant relaxation time, on HSE06's bands with spin–orbit coupling, as our own script fitted them to its levels and r²SCAN's", "program": "The DFT code and BoltzTraP2 26.3.1", "known_error": "In our tests on five undoped semimetals at 300 K, it had the wrong sign in two, and missed the measured coefficients by 8 to 79 μV/K, while it gave another, Fe₂VAl, a false gap of about 1 eV. In later tests with the DFT code on ScAs and WSi₂, whose bands overlap by over 1 eV, it had the right signs, and missed their small coefficients by up to 7 μV/K. Our only test on a doped crystal whose bands overlap by over 0.1 eV in r²SCAN was Cu₃SbSe₄, which is really a semiconductor, and there it missed measured coefficients by up to 370 μV/K."}, "notes": ["Each mass is that of one parabolic band with as many electrons and the same conductivity or Seebeck coefficient. Those are of the electrons alone, and count the undoped crystal's own among them.", "While one sign of carrier conducts, the coefficient depends on how the relaxation time changes with energy, and not on its length. The second set of values has scattering in proportion to the density of states, which in doped crystals missed measurements by more, nearly always falling short, and sometimes had the wrong sign. Among undoped semimetals it had the measured sign in CoSi, NbP, NbAs, TaAs and ScAs, but on r²SCAN's bands not in Fe₂VAl.", "Doping only moves the Fermi level in the static crystal's bands, which is crude at 10²¹ per cm³. Phonon drag and polarons are left out, and whether the crystal can be so doped or so heated isn't calculated."], "caution": "Some of these results are doubtful; see the notes after them.", "structure": {"cell": {"a": 3.977, "b": 14.038, "c": 5.622}, "sites": [["In", "4c", 0, 0.1796, 0.25], ["Te", "4c", 0, 0.522, 0.25], ["S", "4c", 0, 0.7992, 0.25]], "relaxed_in": "r²SCAN+rVV10", "starting_structure": "a calculated one from the Alexandria database"}, "values": {"seebeck_coefficient_microvolt_per_K": null}, "ground_state": {"method": "r²SCAN+rVV10", "program": "dft", "energy_above_hull_meV_per_atom": 84, "magnetic_order": "none"}, "notes_on_the_results": {"notes": ["The interpolation misses further points by about 20 meV, which is more than our check allows. So the figures are only a guide, and aren't counted as this crystal's values.", "The bands are r²SCAN's, corrected by a fit to HSE06's own levels at 93 k-points. Near the edges the fit misses a point that is left out of it by about 28 meV, on average.", "The bands have an overlap of 0.76 eV, against an overlap of 0.79 eV in r²SCAN with spin–orbit coupling. A narrow gap or an overlap can change much with the method, and these results with it.", "Within 0.3 eV of their bottom, the conduction bands have minima at a point near k = (0.08, 1, 0.5) (2 valleys), at a point near k = (0.04, 1, 0.5) (2 valleys, 0.01 eV higher), at a point near k = (0.14, 0.99, 0.5) (2 valleys, 0.02 eV higher), at the zone-boundary point k = (0, 1, 0.5) (one valley, 0.02 eV higher) and further off at other points. Here k is in the reciprocal axes of the conventional cell. Valleys with a barrier of under 15 meV between them count as one.", "BoltzTraP2 interpolated the bands from 766 k-points that symmetry leaves distinct, and misses further points in and around the overlap by about 20 meV.", "If the real crystal has a gap, even HSE06 may leave it too narrow or closed, since the structure was relaxed without one, which can move the bonds that set it.", "The undoped crystal's own electrons and holes change the coefficient by 10 μV/K or more up to 10²⁰ per cm³ at 300 K, up to 10²¹ at 600 K and up to 10²¹ at 900 K, and the second set's often at heavier doping and lower temperature too. Those values, of which some even have their sign reversed, hang on the overlap, and on giving electrons and holes the same relaxation time.", "The undoped values hang on the overlap, and the coefficient above all on the assumption that electrons and holes have the same relaxation time.", "The values without an axis are for grains of all orientations side by side. It can conduct under 5% as well along a and along b as it does at best, so the coefficient there is of little use, and a few carriers of the other sign can set it.", "The highest power factor is sought among the dopings of 10¹⁷ to 10²¹ per cm³ that give the coefficient the carriers' own sign, and leave the Fermi level within 0.5 eV of the overlap. At 300, 600 and 900 K it is still rising at one of those limits. At 300, 600 and 900 K its coefficient is under 100 μV/K in size, so the carriers' own conduction of heat would leave a poor thermoelectric."]}, "run_times": {"this_property": ["r²SCAN single point, 2 runs (6 atoms): 6 s (72 k-points) and 14 s (560 k-points) on 4 vCPUs (AMD EPYC).", "r²SCAN single point with band energies (6 atoms, 320 k-points, bands at 235 k-points): 10 s on 16 vCPUs (AMD EPYC).", "r²SCAN+SOC single point with band energies, 11 runs (6 atoms, 360 k-points): from 7 s (bands at 4 k-points) to 41 s (bands at 140 k-points) on 16 vCPUs, summing to 3.9 min.", "Gaussian-process model of a hybrid's correction to the bands, 5 runs: 1 s each on 4 vCPUs (AMD EPYC), summing to 5 s.", "HSE06+SOC single point with band energies, 4 runs (6 atoms, 36 k-points, light settings): from 50 s (bands at 24 k-points) to 2.1 min (bands at 19 k-points) on 16 vCPUs, summing to 4.8 min.", "BoltzTraP2, band interpolation and Boltzmann transport (6 atoms, 6 bands, 766 irreducible k-points): 21 s on 4 vCPUs (AMD EPYC).", "BoltzTraP2, band interpolation and search for valleys (6 atoms, 6 bands, 766 irreducible k-points): 18 s on 4 vCPUs (AMD EPYC).", "Together these used 2.4 vCPU-hours."]}}